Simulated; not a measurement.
{"formula": "Cu3Ag", "space_group": "P2_1/m", "property": "relaxed structure and formation energy", "method": {"name": "r²SCAN", "program": "dft", "known_error": "On alloys and other crystals with few anions or none in our tests, it missed measured formation enthalpies by 0.05 eV per atom and volumes by 1.5% on average. Its competing phases and elements may have used any of our builds. Put on one zero, their energies agreed within 0.13 meV per atom in nine of ten, but about one magnetic run in fifty ended in another state."}, "notes": ["A learned potential took the relaxation's first steps, and DFT finished it. No distortion of lower symmetry was looked for, except any that an order of spins or orbitals brings, so the crystal may be unstable against one.", "The hull is built from a list of measured and predicted phases of these elements, in the same method. Most of those were relaxed by a learned potential and then loosely by DFT, which in a few left the potential's cell as it was.", "In our tests the cohesive energies of 22 transition metals missed by 0.4 eV per atom on average, and a compound carries its elements' errors in proportion.", "The states at the Fermi level are averaged over about 0.1 eV.", "A label such as Cu1 counts that element's sites, in the structure's order.", "The formation energy is relative to fcc Cu and fcc Ag."], "caution": "Some of these results are doubtful; see the notes after them.", "structure": {"cell": {"a": 6.388, "b": 2.721, "c": 6.753, "beta": 117.99}, "sites": [["Cu", "2e", 0.0262, 0.25, 0.3595], ["Cu", "2e", 0.335, 0.25, 0.8546], ["Cu", "2e", 0.6106, 0.25, 0.4213], ["Ag", "2e", 0.7809, 0.25, 0.8693]], "relaxed_in": "r²SCAN", "before_relaxation": {"source": "a calculated one from the Open Quantum Materials Database", "space_group": "P2_1/m", "cell": {"a": 5.456, "b": 2.724, "c": 7.684, "beta": 110.54}, "sites": [["Cu", "2e", 0.0496, 0.25, 0.3797], ["Cu", "2e", 0.3112, 0.25, 0.8626], ["Cu", "2e", 0.588, 0.25, 0.395], ["Ag", "2e", 0.7947, 0.25, 0.8624]]}}, "values": {"formation_energy_eV_per_atom": 0.085, "energy_above_hull_meV_per_atom": 85, "cohesive_energy_eV_per_atom": 3.55, "band_gap_eV": 0.0, "states_at_fermi_level_per_eV_per_atom": 0.29, "unenhanced_sommerfeld_coefficient_mJ_per_K2_per_mol_of_atoms": 0.69, "density_g_per_cm3": 9.56, "volume_Å3_per_atom": 12.96, "magnetic_order": "none", "dimensions_of_bonding": 3, "is_polar": false, "nearest_neighbours_Å": {"Cu–Cu": 2.46, "Cu–Ag": 2.68}, "neighbours": {"Cu1": "9 Cu at 2.48 to 2.87 Å and 3 Ag (2 at 2.75 and 1 at 2.92 Å)", "Cu2": "8 Cu at 2.46 to 2.72 Å and 3 Ag (2 at 2.68 and 1 at 2.80 Å)", "Cu3": "9 Cu at 2.46 to 2.87 Å and 3 Ag (1 at 2.69 and 2 at 2.71 Å) [anticuboctahedron]", "Ag": "9 Cu at 2.68 to 2.92 Å and 4 Ag (2 at 2.72 and 2 at 2.86 Å)"}, "lowest_mixture_of_other_formulas": [{"formula": "Cu", "share_of_atoms": 0.75}, {"formula": "Ag", "share_of_atoms": 0.25}], "energy_above_that_mixture_meV_per_atom": 85}, "notes_on_the_results": {"notes": ["The crystal's relaxation moved far from the starting structure.", "Another structure of this formula, one from OQMD in space group P4/nmm, lies 28 meV per atom below the crystal. That structure has a formation energy of 0.058 eV per atom and 12.9 Å³ per atom, and is listed with 8 atoms in its primitive cell. On its own mesh of k-points, that structure's gap is zero in r²SCAN.", "No lower state came from starting with parallel spins."]}, "run_times": {"relaxation_and_ground_state": ["The learned potential PET-MAD, first guess at the structure, which DFT may not use (8 atoms): 18 s on 4 vCPUs (AMD EPYC).", "r²SCAN single point, 4 runs (8 atoms): from 10 s (300 k-points, light settings) to 20 s (300 k-points, spin-polarised, light settings) on 4 vCPUs (AMD EPYC), summing to 65 s.", "r²SCAN single point (8 atoms, 840 k-points): 12 s on 16 vCPUs (AMD EPYC).", "r²SCAN relaxation, 3 runs (8 atoms): from 15 s (336 k-points, 7 steps) to 33 s (840 k-points, 9 steps) on 16 vCPUs (AMD EPYC), summing to 72 s.", "r²SCAN single point with band energies (8 atoms, 420 k-points, bands at 582 k-points): 13 s on 16 vCPUs (AMD EPYC).", "Together these used 31 vCPU-minutes."]}}